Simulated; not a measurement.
{"formula": "Sc2MnSi3", "space_group": "P6_3/mmc", "property": "optical response and colour of a metal", "method": {"name": "r²SCAN", "program": "dft", "known_error": "In our tests on 21 metals, its reflectance near 633 nm missed the measured one by 4 percentage points in the median, but by 19 to 28 in copper, TiN and AuAl₂, and in an earlier test by 38 in VN."}, "notes": ["The spectrum is that of independent particles, without local fields or spin–orbit coupling. The free electrons' damping isn't calculated, but taken as 0.1 eV. The transitions between bands are smeared by 0.1 eV, and their lifetimes, which would smooth peaks and dips, are left out.", "A reflectance is a flat surface's at normal incidence, and the colour is that of its mirror reflection in daylight. They and ε are means over polarisations. The film is free-standing and has that mean ε, and the sunlight is AM1.5G. The sphere is far smaller than the wavelength, and a value for a range is a mean over photon energy. The dip is the lowest clear local minimum from 390 to 750 nm, and its place is only rough.", "These are the figures of the magnetic order that is given, and can change much with that order. The plasma energy and colour can be far off if the moments are false. Its magnetic order, with its orbitals, has less symmetry than the structure, and so adds to any difference between polarisations. Domains, or warmth, would average that part out.", "The lowest plasmon is taken as the first energy at which ε₁ rises through zero with an ε₂ under 2, or under 5 if that zero is sharp. The strongest peak of energy loss can lie far higher. Over 8 eV ε₁ often grazes zero, so the plasmon can be many eV wide, and another zero could have counted. Its energy hasn't been tested against measurement.", "The remaining notes are on the crystal's structure and ground state.", "r²SCAN can give a metal moments that are too large, or that the real one lacks, and can choose the wrong order."], "structure": {"cell": {"a": 5.139, "c": 7.914}, "sites": [["Sc", "4f", "1/3", "2/3", 0.0576], ["Mn", "2a", 0, 0, 0], ["Si", "6h", 0.8324, 0.6648, 0.25]], "relaxed_in": "r²SCAN", "starting_structure": "a calculated one from the Open Quantum Materials Database"}, "values": {"unscreened_plasma_energy_of_free_electrons_eV": 2.78, "least_unscreened_plasma_energy_over_polarisations_eV": 2.62, "polarisation_of_plasmon_and_onset": "along c", "lowest_plasmon_eV": 18.14, "interband_onset_eV": null, "reflectance_percent": {"450 nm": 47, "550 nm": 50, "633 nm": 46, "650 nm": 45}, "permittivity_at_633_nm": {"ε1": 9.4, "ε2": 17}, "dip_in_reflectance": {"wavelength_nm": 700, "reflectance_percent": 44}, "interband_ε2": {"0.5 eV": 74, "0.75 eV": 49, "1 eV": 34, "1.25 eV": 24, "1.5 eV": 17, "2 eV": 17, "3 eV": 17, "5 eV": 13}, "colour_CIELAB": {"L*": 76, "a*": -4, "b*": 2, "C*": 4}, "sunlight_absorbed_by_an_opaque_piece_percent": 46, "daylight_through_a_10_nm_film_percent": 22, "width_of_hyperbolic_range_eV": 0.0, "absorption_of_a_small_sphere_in_water_um2_per_um3": {"400 to 700 nm": 12, "700 to 1350 nm": 6.5}, "mean_interband_ε2_from_800_to_2500_nm": 37}, "ground_state": {"method": "r²SCAN", "program": "dft", "energy_above_hull_meV_per_atom": 98, "magnetic_order": "ferrimagnetic"}, "notes_on_the_results": {"notes": ["The free electrons' plasma energy is 2.78 eV (2.6 across c and 3.1 along c). The plasmon is given for light polarised along c, where the crystal conducts best. That polarisation's ε₁ first rises through zero at 1.65 eV, but with an ε₂ of 13 that is too damped to count as a plasmon. The lowest zero that is sharp, or has little loss, is the plasmon at 18.14 eV.", "Up to 8 eV, the mean ε₂ of the transitions between bands has a local peak of 21 at 2.3 eV. For light polarised along c, the ε₂ of the transitions between bands is already over 1 at 0.3 eV, the lowest energy that is looked at, so no onset is given. A clear window, in which it stays under 1 just above the plasmon, is looked for only where the plasmon lies under 5 eV.", "Between 0.5 and 5 eV, a small sphere of it in water absorbs with its most prominent peak at 1.64 eV, where its cross-section for each volume is 9.9 μm² per μm³ and ε is −0.33 + 13i for the polarisation that absorbs most. By 5 eV that cross-section has risen further, to 40. The sphere's plasmon needs ε₁ near −3.5 and a small ε₂.", "From 3.79 eV to 5.01 eV, ε₁ is negative for one polarisation and positive for another, and that is the widest of several such stretches. But to count as hyperbolic it has to be larger in size than ε₂ in both, and no such range is 0.05 eV wide. Within that stretch it comes nearest at 4.68 eV, where ε is −2.0 + 13i across c and 3.6 + 12i along c."]}, "run_times": {"this_property": ["r²SCAN single point with independent-particle optics (12 atoms, 700 k-points, 136 bands, k·p interpolation between the k-points, spin-polarised): 56 s on 16 vCPUs (AMD EPYC)."]}}